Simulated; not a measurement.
{"formula": "Cs4PaNp3S12", "space_group": "Im-3m", "property": "Mössbauer parameters", "of": {"nucleus": "237Np"}, "method": {"name": "r²SCAN+rVV10", "program": "dft", "known_error": "In our tests its isomer shifts missed 6 measured ones by 6 mm/s on average, of a range of 92."}, "notes": ["The parameters are for atoms at rest. They are calculated with harder PAW data than usual. Velocities are for the γ ray of 59.54 keV. The coupling is eQVzz, for the ground level's tabulated quadrupole moment Q of +3886 mb (Stone, IAEA, INDC(NDS)-0833, 2021).", "The isomer shift is against NpAl₂, from the density at the nucleus by a straight line that is fitted to the measured shifts of 6 sites. So few sites, of which only one is in a metal, make the known error itself unsure. The one of Np(VI) was missed by 16 mm/s when it was left out of the fit. We haven't compared this nucleus's calculated couplings with measured ones.", "Spin–orbit coupling is left out, which can move the gradients at and beside Pa and Np. In our tests it moved some heavy elements' by next to nothing, and Bi's in Bi₂Se₃ by over half.", "The gradients are those of the magnetic state, whose order, uneven filling of the orbitals or slight distortion can give a site a gradient or an asymmetry that the structure's symmetry forbids.", "A range runs over a site's atoms, which the magnetic state makes differ.", "The remaining notes are on the crystal's structure and ground state.", "Few compounds of Pa have been made, so a missing competing phase is likelier than usual.", "A partly filled 5f shell has several states in r²SCAN, and a calculation can end in one that is up to 0.1 eV per atom above the lowest, with another gap and another ranking of the magnetic orders.", "The ground state's moments on neptunium are the spins alone, without the orbital moments that spin–orbit coupling brings. The real moments on neptunium, and their order, may be quite different, or they may vanish.", "r²SCAN puts the filled 5f levels of protactinium and neptunium too high and the empty ones too low, which can close a gap, and then makes its magnetic order unreliable.", "r²SCAN+rVV10 can give a metal moments that are too large, or that the real one lacks, and can choose the wrong order."], "caution": "The crystal's structure or ground state is in some doubt; see the notes after the results.", "structure": {"cell": {"a": 10.454}, "sites": [["Cs", "8c", 0.25, 0.25, 0.25], ["Pa", "2a", 0, 0, 0], ["Np", "6b", 0, 0.5, 0.5], ["S", "12d", 0.25, 0, 0.5], ["S", "12e", 0.2507, 0, 0]], "relaxed_in": "r²SCAN+rVV10", "starting_structure": "a calculated one from the Alexandria database"}, "values": {"sites": {"Np": {"isomer_shift_mm_per_s": {"from": -23, "to": -6}, "quadrupole_coupling_mm_per_s": null}}}, "ground_state": {"method": "r²SCAN+rVV10", "program": "dft", "energy_above_hull_meV_per_atom": 56, "magnetic_order": "ferromagnetic"}, "notes_on_the_results": {"notes": ["At Np the calculation gives a quadrupole coupling eQVzz of −18.60 to +8.12 mm/s, from Vzz = −9.51 to +4.15 along ⟨100⟩ (towards a neighbouring S) and η = 0.00 to 0.26, with Vzz in 10²¹ V/m².", "No quadrupole coupling is given as a value, since the f shell may be partly filled, and this calculation can't be relied on for which of its orbitals are filled.", "No hyperfine field is given, since at Np it usually comes mostly from the 5f electrons' orbital moment, which needs spin–orbit coupling.", "The remaining notes are on the crystal's structure and ground state.", "A distortion to a lower symmetry shifts atoms by up to 0.06 Å, which is averaged out in the structure that is given.", "Spin–orbit coupling takes the ground state's density of states at the Fermi level from 0.21 to 0.30 per eV per atom."]}, "run_times": {"this_property": ["r²SCAN+rVV10 single point with electric field gradients, 2 runs (20 atoms, spin-polarised, 800 eV cutoff): 10 min (192 k-points) and 14 min (7×7×7 k-mesh) on 16 vCPUs (Intel Xeon)."]}}